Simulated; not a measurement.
{"formula": "ScAlCO", "space_group": "P6_3mc", "property": "point defect", "of": {"defect": "C vacancy"}, "method": {"name": "r²SCAN supercell at one k-point, searched from several starting structures in PBEsol, corrected for its size, and set against HSE06's band edges", "program": "VASP 6.6.1, with our DFT code for the band edges and the permittivity, and pydefect 0.10.1 for the correction", "known_error": "Seven anion vacancies' levels were 0.6 eV from measured ones on average; formation energies were 0.5 eV off for Schottky and Frenkel pairs, nearly all in halides, and a like calculation of neutral oxygen vacancies was 0.8 eV off."}, "notes": ["Charges from +4 to −2 were calculated, in a supercell of 72 atoms whose images lie 9.7 Å apart. There, at one mean-value k-point, away from Γ, VASP relaxed 14 defect structures with PBEsol, and then, with r²SCAN, the best at each charge that the defect held. A relaxation stops, often at its first step in the second functional, once it is predicted to gain under 4 meV more in the first or 8 meV in the second, and that gain is counted. One that runs out of steps may have up to 50 meV left. The size correction (after Kumagai and Oba) uses a static permittivity of 13 to 22 by axis.", "The remaining notes are on the crystal's structure and ground state.", "The gap in r²SCAN is typically 20 to 30% too narrow, by our tests."], "caution": "Some of these results are doubtful; see the notes after them.", "structure": {"cell": {"a": 3.245, "c": 10.177}, "sites": [["Sc", "2b", "1/3", "2/3", 0], ["Al", "2a", 0, 0, 0.2167], ["C", "2b", "1/3", "2/3", 0.6381], ["O", "2a", 0, 0, 0.3932]], "relaxed_in": "r²SCAN", "starting_structure": "a calculated one from the Materials Project"}, "values": {"host_band_gap_eV": 2.17, "stable_charges": [2, 1, 0], "further_charges_may_be_stable": true, "transition_levels": [{"charges": "+2/+1", "above_valence_band_eV": 1.6, "below_conduction_band_eV": 0.57}, {"charges": "+1/0", "above_valence_band_eV": null, "below_conduction_band_eV": null}], "formation_energy_with_fermi_level_at_valence_band_top_eV": {"+2": -0.75, "+1": 0.85, "0": null}, "formation_energy_with_fermi_level_in_mid_gap_eV": 1.42, "growth_for_these_energies": {"favours_the_defect": "most", "chemical_potentials_from_elements_at_0_K_eV": {"C": -0.65}, "in_equilibrium_with": ["solid Sc₂O₃ from the Materials Project", "solid ScAl₃ from the Materials Project"]}, "opposite_growth": {"chemical_potentials_from_elements_at_0_K_eV": {"C": 0.0}, "in_equilibrium_with": ["elemental C"], "adds_to_formation_energy_eV": 0.65}, "unpaired_electrons": {"+2": 0, "+1": 1}, "capture_of_a_carrier": {"charge_before": 1, "captures": "hole", "zero_phonon_line_eV": 1.6, "relaxation_energy_eV": 0.39, "mean_phonon_energy_meV": 70, "huang_rhys_factor": 5.6, "classical_barrier_to_nonradiative_capture_eV": 0.93, "emission_peak_if_radiative_eV": 1.21, "emission_width_at_300_K_eV": 0.42}}, "ground_state": {"method": "r²SCAN", "program": "our DFT code", "energy_above_hull_meV_per_atom": 0, "magnetic_order": "none"}, "notes_on_the_results": {"notes": ["Aligned by the mean electrostatic potential, HSE06's valence-band top lies 0.36 eV below r²SCAN's, and its conduction-band bottom 0.29 eV above r²SCAN's, whose gap is 1.52 eV with the supercell's settings. Unless it is said below, a deep level stays put while those edges move, so its depth changes by that edge's shift.", "The level (+1/0) isn't given: a further electron may well be held like the one before it, but this method can't show how deeply. It isn't known whether the defect can turn negative.", "At a charge of +2, its 3 nearest Al (at first 2.04 Å away) move about 0.15 Å outwards, and its 3 nearest Sc (at first 2.34 Å away) move about 0.15 Å outwards. At a charge of +1, with one unpaired electron and 68% of the atoms' spin on four Sc, its 3 nearest Al (at first 2.04 Å away) move about 0.1 Å outwards, and its 3 nearest Sc (at first 2.34 Å away) move about 0.1 Å outwards.", "At a charge of +1 the defect can capture a hole from the valence-band top, which frees 1.60 eV. The atoms then move, by 1.0 amu^½ Å in mass-weighted distance, and give 0.39 eV to phonons, so the emission peaks at 1.21 eV. Of that relaxation, 0.17 eV is the correction for the cell's size, mostly for the ions' polarisation beyond it. The motion and its forces are only those within the cell. By the forces that set off that motion, the phonons' mean energy is 70 meV, and so the Huang–Rhys factor is 5.6. That makes the band 0.39 eV wide at half its height in the cold, and 0.42 eV at 300 K. The two states' parabolas cross 0.93 eV up, which is the classical barrier to capture without light. Any error in HSE06's gap passes into these energies. Stiff modes rule the phonons' mean energy, so the Huang–Rhys factor is a lower bound. In our tests in GaN, this method's emission peaks were 0.15 to 0.9 eV too low.", "These further numbers aren't settled. By r²SCAN's own states, at +2, +1 and 0, (+1/0) lies 0.01 eV inside the conduction band. A carrier in a wide orbital is counted from its band edge there, and moves with it from r²SCAN to HSE06. The energy of so spread an electron depends on the cell. At its one k-point, the perfect crystal's lowest empty level lies 0.22 eV above the conduction-band bottom.", "These numbers aren't settled, and are only for information. With the Fermi level at the valence-band top, the formation energy came out at 3.00 eV or less at a charge of 0. A bound isn't a run's energy, but that of the next charge with a weakly bound carrier added.", "O₂ is taken as no richer than at 1000 K and 1 bar, and all else is at 0 K. With the Fermi level less than 0.38 eV above the valence-band top its energy is below zero, so it would form until it had pushed the Fermi level back."]}, "run_times": {"this_property": ["Our DFT code, r²SCAN single point (8 atoms, 147 k-points): 4 s on 4 vCPUs (Intel Xeon 6975P-C).", "Our DFT code, HSE06 single point with band energies (8 atoms, 147 k-points, bands at 2 k-points): 23 s on 16 vCPUs (AMD EPYC).", "Our DFT code, r²SCAN single point with band energies (8 atoms, 243 k-points, bands at 4 k-points): 5 s on 4 vCPUs (AMD EPYC).", "Our DFT code, r²SCAN DFPT Γ-point phonons, permittivity and Born charges with their ground state (8 atoms, 243 k-points, 576-point k-mesh for the density and further k-points of its own for the field's response): 21 s on 16 vCPUs (AMD EPYC).", "pydefect, finite-size charge corrections, 18 runs: 2 to 4 s each on 4 vCPUs (AMD EPYC), summing to 47 s.", "Its runs, timed or not, include those on the perfect crystal, and any on an element, but not those behind its hull of competing phases."]}}